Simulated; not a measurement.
{"formula": "Ca6Au2N3Cl", "space_group": "P-3m1", "property": "relaxed structure and formation energy", "method": {"name": "r²SCAN", "program": "our DFT code", "known_error": "On compounds other than oxides and halides in our tests, it missed measured formation enthalpies by 0.06 eV per atom and volumes by 1.6% on average. Its competing phases and elements may have used any of our builds. Put on one zero, their energies agreed within 0.13 meV per atom in nine of ten, but about one magnetic run in fifty ended in another state."}, "notes": ["A learned potential took the relaxation's first steps, and DFT finished it. No distortion of lower symmetry was looked for, except any that an order of spins or orbitals brings, so the crystal may be unstable against one.", "The values with spin–orbit coupling rest on a further run, with no atom moved. All the others leave it out. In our tests on six compounds, our DFT code and VASP differed by 0.01 eV per atom on average in the coupling's effect on the formation energy.", "The hull is built from a list of measured and predicted phases of these elements, in the same method. Most of those were relaxed by a learned potential and then loosely by DFT, which in a few left the potential's cell as it was.", "In our tests the cohesive energies of 22 transition metals missed by 0.4 eV per atom on average, and a compound carries its elements' errors in proportion.", "A label such as Ca1 counts that element's sites, in the structure's order.", "The formation energy is relative to fcc Ca, fcc Au, N₂ molecules and Cl₂ molecules.", "Our list of phases has no other structure of this formula, so none was compared.", "With spin–orbit coupling a gap in r²SCAN is usually too narrow, so it needn't be nearer the real one than the gap without."], "caution": "Some of these results are doubtful; see the notes after them.", "structure": {"cell": {"a": 3.638, "c": 20.683}, "sites": [["Ca", "2c", 0, 0, 0.2812], ["Ca", "2d", "1/3", "2/3", 0.0596], ["Ca", "2d", "1/3", "2/3", 0.5999], ["Au", "2d", "1/3", "2/3", 0.8296], ["N", "1a", 0, 0, 0], ["N", "2d", "1/3", "2/3", 0.3414], ["Cl", "1b", 0, 0, 0.5]], "relaxed_in": "r²SCAN", "before_relaxation": {"source": "a calculated one, made by putting other elements into a structure from the Materials Project or the Crystallography Open Database and relaxing it with the learned potential PET-OMat", "space_group": "P-3m1", "cell": {"a": 3.66, "c": 20.972}, "sites": [["Ca", "2c", 0, 0, 0.2819], ["Ca", "2d", "1/3", "2/3", 0.0592], ["Ca", "2d", "1/3", "2/3", 0.6], ["Au", "2d", "1/3", "2/3", 0.8292], ["N", "1a", 0, 0, 0], ["N", "2d", "1/3", "2/3", 0.3417], ["Cl", "1b", 0, 0, 0.5]]}}, "values": {"formation_energy_eV_per_atom": -1.21, "energy_above_hull_meV_per_atom": 12, "cohesive_energy_eV_per_atom": 4.13, "band_gap_eV": 1.04, "gap_is_direct": true, "least_direct_gap_eV": 1.04, "density_g_per_cm3": 4.99, "volume_Å3_per_atom": 19.75, "magnetic_order": "none", "formation_energy_with_spin_orbit_eV_per_atom": -1.193, "band_gap_with_spin_orbit_eV": 0.93, "least_direct_gap_with_spin_orbit_eV": 0.93, "dimensions_of_bonding": 3, "is_polar": false, "nearest_neighbours_Å": {"Ca–N": 2.43, "Ca–Cl": 2.95, "Ca–Au": 3.11}, "neighbours": {"Ca1 and Ca2": "3 N at 2.44 Å and 3 Au at 3.11 Å", "Ca3": "3 N at 2.43 Å and 3 Cl at 2.95 Å [CaN₃Cl₃ octahedron, angles 76 to 97°]", "Au": "6 Ca at 3.11 Å", "N1 and N2": "6 Ca at 2.43 to 2.44 Å [NCa₆ octahedron, angles 83 to 97°]", "Cl": "6 Ca at 2.95 Å [ClCa₆ octahedron, angles 76 to 104°]"}, "shortest_distances_of_other_pairs_Å": {"Ca–Ca": 3.23, "Au–Au": 3.64}, "lowest_mixture_of_other_formulas": [{"formula": "Ca2AuN", "space_group": "Cmcm", "share_of_atoms": 0.667, "formation_energy_eV_per_atom": -0.92, "structure_is_from": "the Materials Project"}, {"formula": "Ca2NCl", "space_group": "R-3m", "share_of_atoms": 0.333, "formation_energy_eV_per_atom": -1.828, "structure_is_from": "the Materials Project"}], "energy_above_that_mixture_meV_per_atom": 12}, "notes_on_the_results": {"notes": ["Through their 3 N, Ca1 and Ca2 each share edges with 3 Ca, and corners with 9 Ca (Ca–N–Ca 96 to 180°). Through its 3 N and 3 Cl, Ca3 shares edges with 12 Ca, and corners with 6 Ca (Ca–N/Cl–Ca 179 to 180°). That count leaves out Au.", "No moments survive from a start with parallel spins.", "The band gap is direct, at M.", "In our tests on compounds of Rh, Ir, Pd, Pt or Au with oxygen or a halogen, so narrow a gap in r²SCAN was typically 45 to 65% narrower than HSE06's, which may itself be too wide."]}, "run_times": {"relaxation_and_ground_state": ["Our DFT code, r²SCAN single point, 3 runs (12 atoms): from 8 s (36 k-points) to 9 s (200 k-points) on 4 vCPUs, summing to 26 s.", "Our DFT code, r²SCAN relaxation (12 atoms, 98 k-points, 4 steps): 9 s on 4 vCPUs (AMD EPYC).", "Our DFT code, r²SCAN single point with band energies, 2 runs (12 atoms, 98 k-points): 17 s (bands at 33 k-points) and 20 s (bands at 42 k-points) on 4 vCPUs (Intel Xeon).", "Our DFT code, r²SCAN+SOC single point with band energies, 2 runs (12 atoms, 36 k-points): 5 s (with a search for the band edges over many further k-points) and 7 s (bands at 9 k-points) on 16 vCPUs.", "Together these used 8.0 vCPU-minutes."]}}